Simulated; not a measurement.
{"formula": "RbTlAg2Cl6", "space_group": "R3", "property": "band gap", "method": {"name": "HSE06, without phonons or spin–orbit coupling, but for the values that name the coupling", "program": "dft", "known_error": "In our tests on 80 compounds of Cu or Ag, HSE06 missed the measured gap by 0.35 eV on average, and was usually too narrow."}, "notes": ["HSE06's band edges were sought on its k-mesh, at points where the ground state's bands lie at or near their edges, and where its own levels pointed to a narrower gap. So a place that symmetry doesn't fix is usually taken from those bands, and is only rough.", "The change that spin–orbit coupling makes to the gap is from HSE06 made self-consistent with it.", "In our tests on five halides of Tl or Pb, HSE06's gap with the coupling was 0.4 to 1.0 eV narrower than the measured one.", "Coordinates of k are in the reciprocal axes of the conventional cell."], "structure": {"cell": {"a": 6.941, "c": 19.178}, "sites": [["Rb", "3a", 0, 0, 0], ["Tl", "3a", 0, 0, 0.4681], ["Ag", "3a", 0, 0, 0.277], ["Ag", "3a", 0, 0, 0.8027], ["Cl", "9b", 0.0151, 0.3408, 0.2067], ["Cl", "9b", 0.0089, 0.5706, 0.0463]], "relaxed_in": "r²SCAN+rVV10", "starting_structure": "a calculated one from the Alexandria database"}, "values": {"band_gap_eV": 1.83, "gap_type": "indirect, but nearly direct", "valence_top_at": "near k = (0, 0, 0.33)", "conduction_bottom_at": "Γ", "least_direct_gap_eV": 1.85, "least_direct_gap_at": "near k = (0, 0, 0.14)", "band_gap_with_spin_orbit_eV": 1.81, "least_direct_gap_with_spin_orbit_eV": 1.84}, "ground_state": {"method": "r²SCAN+rVV10", "program": "dft", "energy_above_hull_meV_per_atom": 42, "band_gap_eV": 0.9, "band_gap_with_spin_orbit_eV": 0.88, "magnetic_order": "none"}, "notes_on_the_results": {"notes": ["At their nearest, the two edges' k-points lie 0.11 Å⁻¹ apart."]}, "run_times": {"this_property": ["HSE06 single point with band energies, 2 runs (10 atoms, bands at 2 k-points): 12 s (16 k-points) and 62 s (4×4×4 k-mesh) on 16 vCPUs.", "HSE06+SOC single point with band energies (10 atoms, 16 k-points, bands at 2 k-points): 3.4 min on 16 vCPUs (Intel Xeon).", "Together these used 73 vCPU-minutes."]}}